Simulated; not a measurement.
{"formula": "Bi12GeO20", "space_group": "I23", "property": "infrared spectrum", "method": {"name": "r²SCAN, from the harmonic vibrations at Γ and the Born charges", "program": "dft", "known_error": "In our tests of r²SCAN on 200 measured infrared and Raman lines of 41 crystals, half of the frequencies were within 1.6% and nine in ten within 7%, soft ones worst, but no intensity was compared with a measurement."}, "notes": ["By symmetry, the optical modes are 8A + 8E, seen in Raman spectra alone; and 24T, seen in both Raman and infrared spectra.", "The lines are at their harmonic, transverse frequencies. Stability away from Γ wasn't calculated. Only some are described one by one, mostly the strongest. Intensities are areas, averaged over directions and for a mole of the formula as it's written. A relative one has the largest as 100, and is null where symmetry forbids the line. Only the main shares of the kinetic energy are given. A line with no motion named may still stretch bonds.", "The values leave out spin–orbit coupling.", "The remaining notes are on the crystal's structure and ground state.", "With spin–orbit coupling a gap in r²SCAN is usually too narrow, so it needn't be nearer the real one than the gap without."], "caution": "The crystal's structure or ground state is in some doubt; see the notes after the results.", "structure": {"cell": {"a": 10.191}, "sites": [["Bi", "24f", 0.0165, 0.1762, 0.6813], ["Ge", "2a", 0, 0, 0], ["O", "8c", 0.1003, 0.1003, 0.1003], ["O", "8c", 0.3049, 0.3049, 0.3049], ["O", "24f", 0.0127, 0.3663, 0.2515]], "relaxed_in": "r²SCAN", "starting_structure": "a measured one from the Crystallography Open Database"}, "values": {"infrared_active_lines": 24, "strongest_line_cm-1": 302, "its_intensity_km_per_mol": 7939, "total_intensity_km_per_mol": 33873, "highest_polar_longitudinal_frequency_cm-1": 687, "lines": [{"frequency_cm-1": 45, "symmetry": "T", "relative_intensity": 3, "raman_active": true, "kinetic_energy": "Bi 94%"}, {"frequency_cm-1": 98, "symmetry": "T", "relative_intensity": 18, "raman_active": true, "kinetic_energy": "Bi 86%"}, {"frequency_cm-1": 103, "symmetry": "T", "relative_intensity": 27, "raman_active": true, "kinetic_energy": "Bi 57%, O 29%"}, {"frequency_cm-1": 120, "symmetry": "T", "relative_intensity": 20, "raman_active": true, "kinetic_energy": "Bi 43%, O 31%, Ge 26%"}, {"frequency_cm-1": 231, "symmetry": "T", "relative_intensity": 67, "raman_active": true, "kinetic_energy": "O 93%"}, {"frequency_cm-1": 272, "symmetry": "T", "relative_intensity": 19, "raman_active": true, "kinetic_energy": "O 89%"}, {"frequency_cm-1": 302, "symmetry": "T", "relative_intensity": 100, "raman_active": true, "kinetic_energy": "O 85%"}, {"frequency_cm-1": 459, "symmetry": "T", "relative_intensity": 76, "raman_active": true, "kinetic_energy": "O 97%", "motion": "stretches Bi–O"}, {"frequency_cm-1": 526, "symmetry": "T", "relative_intensity": 43, "raman_active": true, "kinetic_energy": "O 97%", "motion": "stretches Bi–O"}, {"frequency_cm-1": 709, "symmetry": "A", "relative_intensity": null, "raman_active": true, "kinetic_energy": "O 100%", "motion": "stretches Ge–O symmetrically"}], "all_absorbing_lines_cm-1": [45, 50, 56, 88, 98, 103, 112, 120, 129, 169, 189, 204, 231, 272, 302, 337, 358, 381, 459, 488, 526, 571, 604, 674], "their_relative_intensities": [3, 3, 1, 0, 18, 27, 2, 20, 0, 2, 4, 3, 67, 19, 100, 0, 2, 0, 76, 0, 43, 7, 13, 16]}, "ground_state": {"method": "r²SCAN", "program": "dft", "energy_above_hull_meV_per_atom": 0, "magnetic_order": "none"}, "notes_on_the_results": {"notes": ["The Born charges, as means over directions and each element's atoms, are 4.26 for Bi, 3.27 for Ge and −2.72 for O. A flat surface's strongest phonon polariton, at which the permittivity is −1, lies at 553 cm⁻¹.", "The remaining notes are on the crystal's structure and ground state.", "The ground state's band edges weren't searched for again with spin–orbit coupling, so its gap with that may be too wide.", "Without spin–orbit coupling, a wide gap in r²SCAN of an oxide of Bi is typically within about 10% of the measured edge of absorption."]}, "run_times": {"this_property": ["r²SCAN DFPT Γ-point phonons, permittivity and Born charges with their ground state (33 atoms, 3×3×3 k-mesh, 4×4×4 k-mesh for the field's response in a reduced basis): 20 min on 16 vCPUs (Intel Xeon)."]}}